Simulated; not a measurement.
{"material": "Pm-3m FeNi₃(111) on Pm-3m YbHg(111)", "family": "joints between two conductors", "design": {"substrate": "YbHg", "film": "FeNi3", "fit": 1}, "method": "Our DFT code. r²SCAN+rVV10 with PAW at 480 eV and a dipole correction, on two stoichiometric slabs that meet at one interface, in vacuum. Each slab is about 12 Å thick. The learned potential PET-MAD, with D3, thins the strained film, relaxes each slab's far face, and searches the placings of a few stored endings. It moves a magnetic metal, and some other magnets, only as a whole, and those thin as a usual metal does. For up to three pairs of endings, DFT then relaxes up to 6 Å on each side of the interface, with the rest of the film rigid, and the same atoms of each slab alone. The values are those of the pair with the highest work of separation less the cost of its two cuts, which is the potential's less what the bare slabs gain in DFT. The crystals were relaxed once beforehand in VASP's r²SCAN+rVV10, and PET-MAD ranked their faces.", "check_against_measurements": {"summary": "The works were compared with published values for 30 pairs. The 6 pairs of solid elements, whose values rest on estimated surface energies, were 0.27 J/m² off (root mean square), but the 24 of a metal on a carbide, nitride or boride, mostly measured as liquid drops and then raised by 28% (the median by which the solid metals' calculated surface energies exceed their liquids' measured surface tensions), were 1.3 J/m² too high on average, and their differences hardly beat predicting none (1.15 against 1.26 J/m²). The work functions of 41 faces, nearly all of elements, were 0.31 eV off, and 0.11 eV too low on average. Works between other compounds, and the distance, are unchecked. About a fifth of the library was added after this comparison: most of its magnets, ordered alloys and semimetals, every crystal of over 24 atoms, and those with Pr, Nd or a noble gas.", "properties": {"work of separation": {"bar": "missed, with an error in a change of 1.18 J/m², against a bar of 0.45 and 1.44 for predicting no change", "least_change_taken_as_resolved": "1.45 J/m²"}, "contact potential": {"bar": "missed, with an error in a change of 0.41 eV, against a bar of 0.30 and 0.82 for predicting no change", "least_change_taken_as_resolved": "0.45 eV"}}}, "no_result": "The electrons did not reach self-consistency.", "run_times": ["structure search with the learned potential PET-MAD and D3 (36 atoms): 93 s on 16 vCPUs (AMD EPYC).", "a step, with no result, 2 runs: 1,749 to 3,283 s each on 16 vCPUs (AMD EPYC, Intel Xeon).", "r²SCAN+rVV10 relaxation of a slab in our DFT code (24 atoms): 55 s on 16 vCPUs (AMD EPYC).", "r²SCAN+rVV10 relaxation of a slab in our DFT code, 2 runs (12 atoms): 64 to 72 s each on 16 vCPUs (AMD EPYC).", "r²SCAN+rVV10 single point of a slab in our DFT code, 2 runs (12 atoms): 64 to 72 s each on 16 vCPUs (AMD EPYC, Intel Xeon).", "r²SCAN+rVV10 single point of a slab in our DFT code (24 atoms): 66 s on 16 vCPUs (AMD EPYC)."]}